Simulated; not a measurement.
{"formula": "Y7Cu3Te12", "space_group": "P1", "property": "Bader charges", "method": {"name": "r²SCAN+rVV10, with Bader's analysis of the density", "program": "our DFT code", "known_error": "In our tests on over 100 crystals, our DFT code's and VASP's mean charges of an element differed by 0.01 e in the median, and by about 0.3 e at most, in perchlorates, where our DFT code's match a calculation with all the electrons."}, "notes": ["Sites are numbered by element in the order of the structure's list, and are given only where an element's atoms differ by 0.05 e or more.", "A Bader charge is not an oxidation state: in a salt it's usually smaller, and in an alloy it also counts how the atoms share the space.", "Our own script averages the atoms' charges, and gives any maximum of the density on a bond between two like atoms of a non-metal or metalloid to those atoms.", "The values leave out spin–orbit coupling.", "The remaining notes are on the crystal's structure and ground state.", "r²SCAN+rVV10 puts Cu's and Ag's filled d levels too high, so such a compound's gap is typically 0.6 to 1.1 eV too narrow, and can close.", "With spin–orbit coupling a gap in r²SCAN+rVV10 is usually too narrow, so it needn't be nearer the real one than the gap without."], "caution": "The crystal's structure or ground state is in some doubt; see the notes after the results.", "values": {"mean_charges_e": {"Y": 1.84, "Cu": 0.2, "Te": -1.12}, "charges_of_unlike_sites_e": {"Te1": -1.23, "Te2": -1.24, "Te3": -1.06, "Te4": -0.98, "Te5": -1.24, "Te6": -1.23, "Te7": -1.02, "Te8": -0.98, "Te9": -1.23, "Te10": -1.24, "Te11": -1.02, "Te12": -0.98}, "mean_basin_volumes_Å3": {"Y": 16.2, "Cu": 15.8, "Te": 42.7}}, "structure": {"cell": {"a": 7.477, "b": 7.476, "c": 14.15, "alpha": 84.99, "beta": 79.92, "gamma": 59.98}, "sites": [["Y", "1a", 0, 0, 0], ["Y", "1a", 0.0856, 0.6687, 0.7438], ["Y", "1a", 0.1711, 0.3396, 0.4915], ["Y", "1a", 0.3275, 0.3332, 0.9998], ["Y", "1a", 0.498, 0.6656, 0.4915], ["Y", "1a", 0.6685, 0.6724, 0.9999], ["Y", "1a", 0.8414, 0.9957, 0.491], ["Cu", "1a", 0.5564, 0.3355, 0.3256], ["Cu", "1a", 0.6069, -0.0002, 0.175], ["Cu", "1a", 0.9429, 0.3344, 0.1748], ["Te", "1a", 0.0385, 0.3351, 0.8715], ["Te", "1a", 0.1268, 0.0032, 0.6211], ["Te", "1a", 0.2093, 0.671, 0.3616], ["Te", "1a", 0.2885, -0.0044, 0.1314], ["Te", "1a", 0.3765, 0.6658, 0.8727], ["Te", "1a", 0.4631, 0.3307, 0.6218], ["Te", "1a", 0.545, 0.9966, 0.3644], ["Te", "1a", 0.6162, 0.3409, 0.1301], ["Te", "1a", 0.7082, 0.0043, 0.8715], ["Te", "1a", 0.7909, 0.6677, 0.6212], ["Te", "1a", 0.8829, 0.3336, 0.3643], ["Te", "1a", 0.9607, 0.6682, 0.1326]], "relaxed_in": "r²SCAN+rVV10", "starting_structure": "a calculated one from the Materials Project"}, "ground_state": {"method": "r²SCAN+rVV10", "program": "our DFT code", "energy_above_hull_meV_per_atom": 15, "magnetic_order": "none"}, "notes_on_the_results": {"notes": ["The remaining notes are on the crystal's structure and ground state.", "An estimate puts this formula's other structure higher. It rests on a stored DFT result in VASP's r²SCAN+rVV10, shifted by a fit to the scale of our DFT code's r²SCAN+rVV10. Only the shift depends on a structure that a learned potential relaxed.", "The ground state's band edges weren't searched for again with spin–orbit coupling, so its gap with that may be too wide."]}, "run_times": {"this_property": ["Our DFT code, r²SCAN+rVV10 single point with Bader charges (22 atoms, 75 k-points): 2.1 min on 16 vCPUs (AMD EPYC)."]}}